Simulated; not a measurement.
{"formula": "In4Ga", "space_group": "P4/nbm", "property": "vacancy", "of": {"defect": "Ga vacancy", "charge": 0}, "method": {"name": "r²SCAN supercell, relaxed in a fixed cell", "program": "dft", "known_error": "In 25 pure metals the vacancy's energy was 0.3 eV from the measured one on average and up to 1.1 eV off; no alloy or metallic compound was checked, and of magnetic compounds only two oxides, whose O vacancies were 0.3 and 0.9 eV too high."}, "notes": ["It is in a supercell of 60 atoms that repeats every 11.0 Å.", "Its cell was run without spin, so no moment was looked for."], "caution": "Some of these results are doubtful; see the notes after them.", "values": {"formation_energy_with_its_atom_put_in_its_element_eV": 0.19, "the_same_with_no_atom_moved_eV": 0.57, "element_as": "α-Ga (space group Cmce)", "change_of_net_moment_muB": null}, "structure": {"origin_choice": 2, "cell": {"a": 6.454, "c": 6.09}, "sites": [["In", "8m", 0.0755, 0.9245, 0.2743], ["Ga", "2a", 0.25, 0.25, 0]], "relaxed_in": "r²SCAN", "starting_structure": "a calculated one from the Alexandria database"}, "ground_state": {"method": "r²SCAN", "program": "dft", "energy_above_hull_meV_per_atom": 27, "magnetic_order": "none"}, "notes_on_the_results": {"notes": ["Relaxing moves the nearest atoms: 8 In by 0.11 to 0.33 Å inwards. The distances that shorten by 0.4 Å or more, to under 3.6 Å, are 2 In–In from 3.61 to 3.20 Å and 1 In–In from 4.03 to 3.37 Å.", "The vacancy is set against the supercell relaxed without it, which lies 0.02 eV above the undistorted crystal. A learned potential (PET-OMat) gave DFT its first guess, and found no other low minimum by pushing the atoms around this vacancy. From the undistorted crystal, DFT reached the same energy.", "The crystal lies above a mixture that has elemental Ga, so Ga's chemical potential in it may be above the element's, which would raise the energy by as much."]}, "run_times": {"this_property": ["The learned potential PET-OMat, relaxations of a supercell with a vacancy (59 atoms, 1 defect position): 40 s on 16 vCPUs (AMD EPYC).", "r²SCAN relaxation in a fixed cell, 3 runs (15 k-points): from 31 s (60 atoms, 4 steps) to 99 s (59 atoms, 7 steps) on 16 vCPUs, summing to 3.2 min.", "r²SCAN single point, 4 runs: from 61 s (59 atoms, 15 k-points) to 4.5 min (59 atoms, 128 k-points) on 16 vCPUs (Intel Xeon), summing to 10 min.", "r²SCAN single point (10 atoms, 90 k-points): 11 s on 4 vCPUs (AMD EPYC).", "Together these used 3.8 vCPU-hours.", "Its runs, timed or not, include those on the perfect crystal, but not any shared ones behind its element's energy."]}}